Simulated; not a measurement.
{"reaction": "SiF3(acac) → SiF3 + acac", "what": "Loss of acac from (acetylacetonato)trifluorosilane as a radical, in the gas", "ligands": {"acac": "acetylacetonato"}, "about": "Each species is calculated as one uncharged molecule in vacuum, in its lowest form found, whatever its form in a real solid, liquid or vapour. Molecules are chosen to fill series, and some have never been made.", "series": ["Loss of X from SiF3X as a radical, in the gas", "Loss of acac from Si(acac)Z3 as a radical, in the gas"], "method": {"program": "The DFT code, in Gaussian basis sets, with all electrons and scalar relativity (X2C).", "structures": "Shapes, conformers and spins were searched with the learned potential OrbMol-v2. The lowest few of each spin were then relaxed in PBE0-D3(BJ), which also gave the harmonic vibrations. That used x2c-TZVPPall on C and H, and the energies' basis on other atoms.", "energies": "Single points on those structures, each with a search for lower electronic states, in x2c-TZVPPall (quadruple zeta from K on) with added diffuse functions, and with no counterpoise correction. Open shells are unrestricted, and so is a singlet where that lowers it. Each species has the spin that is lowest in ωB97M-V, which is the main method. ωB97M(2) is a double hybrid.", "CCSD(T)": "On restricted Hartree–Fock orbitals, in x2c-TZVPPall, plus MP2's change on going to x2c-QZVPPall with added diffuse functions. Hf to Hg instead have cc-pwCVTZ-PP and cc-pwCVQZ-PP, with core potentials. The valence is correlated, with any shells just under it, and the rest is frozen. It isn't extrapolated to a complete basis.", "thermal_terms": "An ideal gas at 1 bar, of rigid rotors with PBE0-D3(BJ)'s unscaled harmonic vibrations. The entropy of modes under about 100 cm⁻¹ is damped by Grimme's formula. Only one conformer counts, so entropies and free energies of floppy molecules are rough. All the methods share these terms, and the spin–orbit shift.", "charges_and_bond_orders": "Intrinsic charges and spin populations come from the DFT code's own form of intrinsic atomic orbitals, and bond orders are Wiberg–Mayer indices in similar orbitals.", "spin_orbit_coupling": "Only degenerate radicals' first-order lowering is counted, from their PBE0 orbitals, or for a free atom from the DFT code's built-in PBE atom."}, "check_against_measurements": "This reaction counts as unchecked, as the check had too few cases like it. On 36 measured main-group bond enthalpies (nearly all to H, halogens or alkyls, and none of them to Ga or In), ωB97M-V is off by a mean of 10 kJ/mol (3.1%), and passes the marks that were set beforehand.", "check_of_the_search": "Of 139 random reactions that were searched again, with 2.5 times the effort and other random starts, 0 of 263 species and 2 of 32 saddles came out over 4 kJ/mol lower. The largest fall in a barrier was 41 kJ/mol (13%). The reaction enthalpies moved by a mean of 0.1 kJ/mol (0.04%). That leaves out 1 whose repeat hadn't ended.", "products_less_reactants": {"enthalpy_at_298_K_kJ_per_mol": {"ωB97M-V": 470.5, "PBE0-D3(BJ)": 448.8, "r²SCAN-D4": 447.3, "ωB97M(2)": 462.7, "CCSD(T)": 461.1}, "agreement": "The 5 values agree on its sign. They span 23 kJ/mol, or 5% of ωB97M-V's.", "its_parts_kJ_per_mol": {"ωB97M-V electronic energy": 484.3, "spin–orbit shift": 0.0, "PBE0-D3(BJ) zero-point energy": -17.4, "heating to 298 K": 3.7}, "PBE0-D3(BJ)_entropy_at_298_K_J_per_mol_K": 211, "ωB97M-V_Gibbs_energy_at_1_bar_kJ_per_mol": {"298 K": 407, "500 K": 364, "700 K": 320}, "D3(BJ)_dispersion's_part_of_PBE0's_value_kJ_per_mol": 11.3}, "the_broken_bond_in_PBE0-D3(BJ)": {"ligand": "acac", "binds": "by 2 of its 2 possible donor atoms", "distances_Å": {"Si–O": [1.711, 1.876]}, "sum_of_those_bonds'_orders": 1.04, "ligand's_intrinsic_charge_e": -0.28, "ligand's_Bader_charge_e": -0.79, "electronic_energy_to_part_the_unrelaxed_fragments_kJ_per_mol": 553, "their_relaxation_afterwards_kJ_per_mol": {"the rest": -37, "the ligand": -53}}, "ceilings_on_the_rate": {"method": "A rough ceiling, as no path was searched: the equilibrium constant, times the rate at which the two products would rejoin if every collision of hard spheres 5 Å across did so, and at most kT/h. A barrier to rejoining, a change of spin or the need to line up makes the real rate lower, perhaps by powers of ten. It's the forward rate alone, in the high-pressure limit, so a small molecule at a reactor's pressure can be far slower, and a surface far faster. The rates aren't checked against measurements, and an error of 10 kJ/mol changes one 8-fold at 300 °C. The methods share their entropies, whose error can be tenfold too, and isn't in the spread.", "200 °C": {"log10_of_the_rate_per_s": {"ωB97M-V": -31.0, "PBE0-D3(BJ)": -28.6, "r²SCAN-D4": -28.5, "ωB97M(2)": -30.2, "CCSD(T)": -30.0}, "spread_across_methods_in_powers_of_ten": 2.6, "in_ωB97M-V": {"set_by": "the products' parting", "ΔH_kJ_per_mol": 470, "log10_of_the_prefactor_of_exp(−ΔH/RT)_per_s": 20.8}}, "300 °C": {"log10_of_the_rate_per_s": {"ωB97M-V": -22.0, "PBE0-D3(BJ)": -20.0, "r²SCAN-D4": -19.9, "ωB97M(2)": -21.3, "CCSD(T)": -21.1}, "spread_across_methods_in_powers_of_ten": 2.1, "in_ωB97M-V": {"set_by": "the products' parting", "ΔH_kJ_per_mol": 469, "log10_of_the_prefactor_of_exp(−ΔH/RT)_per_s": 20.7}}, "400 °C": {"log10_of_the_rate_per_s": {"ωB97M-V": -15.6, "PBE0-D3(BJ)": -14.0, "r²SCAN-D4": -13.8, "ωB97M(2)": -15.0, "CCSD(T)": -14.9}, "spread_across_methods_in_powers_of_ten": 1.8, "in_ωB97M-V": {"set_by": "the products' parting", "ΔH_kJ_per_mol": 468, "log10_of_the_prefactor_of_exp(−ΔH/RT)_per_s": 20.7}}}, "species": [{"species": "SiF3(acac)", "name": "(acetylacetonato)trifluorosilane", "formula": "C5H7F3O2Si", "spin": "singlet", "starts_relaxed": {"by the learned potential": 24, "by DFT, until clearly higher": 1}, "in_PBE0-D3(BJ)": {"bonds_to_the_centre": [{"ligand": "F", "count": 1, "distances_Å": {"Si–F": 1.612}, "bond_order": 0.61, "relaxed_force_constant_N_per_m": 465, "ligand's_intrinsic_charge_e": -0.59}, {"ligand": "F", "count": 2, "distances_Å": {"Si–F": 1.593}, "bond_order": 0.65, "relaxed_force_constant_N_per_m": 501, "ligand's_intrinsic_charge_e": -0.56}, {"ligand": "acac", "count": 1, "binds": "by 2 of its 2 possible donor atoms", "distances_Å": {"Si–O": [1.711, 1.876]}, "sum_of_those_bonds'_orders": 1.04, "ligand's_intrinsic_charge_e": -0.28}], "angles_degrees": {"F–Si–F": [96, 122], "F–Si–O": [85, 90, 119, 179], "O–Si–O": [90]}, "centre's_charge_e": {"intrinsic": 2.0, "Bader": 3.34}, "dipole_moment_D": 7.74, "highest_filled_level_eV": -8.13, "orbital_gap_eV": 5.65, "zero_point_energy_kJ_per_mol": 325.2, "entropy_at_298_K_J_per_mol_K": 445, "strongest_harmonic_infrared_bands_[cm⁻¹,km/mol]": [[836, 456], [970, 215], [1443, 145], [1603, 699], [1686, 387]], "atoms_Å": "Si 0.000 0.000 0.000; F 1.610 -0.050 -0.041; F -0.175 0.529 -1.492; F -0.090 0.985 1.249; C -0.512 -3.938 0.671; C -0.993 -2.551 0.455; O -0.037 -1.687 0.282; C -2.322 -2.221 0.441; C -2.711 -0.886 0.231; C -4.146 -0.493 0.210; O -1.875 0.034 0.052; H -1.333 -4.636 0.812; H 0.092 -4.245 -0.186; H 0.144 -3.958 1.543; H -3.067 -2.986 0.591; H -4.809 -1.341 0.371; H -4.318 0.262 0.979; H -4.371 -0.027 -0.751"}}, {"species": "SiF3", "name": "silicon trifluoride", "formula": "F3Si", "spin": "doublet", "⟨S²⟩_in_ωB97M-V": 0.751, "starts_relaxed": {"by the learned potential": 16, "by DFT, until clearly higher": 3}, "in_PBE0-D3(BJ)": {"bonds_to_the_centre": [{"ligand": "F", "count": 3, "distances_Å": {"Si–F": 1.581}, "bond_order": 0.73, "relaxed_force_constant_N_per_m": 555, "ligand's_intrinsic_charge_e": -0.54}], "angles_degrees": {"F–Si–F": [108]}, "centre's_charge_e": {"intrinsic": 1.63, "Bader": 2.55}, "centre's_intrinsic_spin_population": 0.83, "dipole_moment_D": 1.11, "highest_filled_level_eV": -7.92, "orbital_gap_eV": 4.48, "zero_point_energy_kJ_per_mol": 22.1, "entropy_at_298_K_J_per_mol_K": 283, "strongest_harmonic_infrared_bands_[cm⁻¹,km/mol]": [[282, 20], [399, 58], [826, 75], [954, 371]], "atoms_Å": "Si 0.000 0.000 0.000; F -1.015 0.765 0.940; F -0.079 0.652 -1.438; F 1.459 0.234 0.562"}}, {"species": "acac", "name": "the neutral radical of the acetylacetonato ligand", "formula": "C5H7O2", "smiles": "CC(=O)C=C(C)[O]", "spin": "doublet", "⟨S²⟩_in_ωB97M-V": 0.77}], "run_times": ["search over shapes, conformers and spins, with the learned potential OrbMol-v2, 3 runs (4 to 18 atoms): 37 to 75 s each on 4 vCPUs (AMD EPYC).", "PBE0-D3(BJ) relaxations and vibrations, in the DFT code (18 atoms): 164 s on 8 vCPUs (AMD EPYC).", "single points in four functionals, with PBE0's charges and bond orders, in the DFT code (18 atoms): 122 s on 8 vCPUs (AMD EPYC).", "PBE0-D3(BJ) relaxations and vibrations, in the DFT code, 2 runs (4 to 14 atoms): 34 to 62 s each on 4 vCPUs (AMD EPYC).", "single points in four functionals, with PBE0's charges and bond orders, in the DFT code, 2 runs (4 to 14 atoms): 13 to 60 s each on 4 vCPUs (AMD EPYC).", "CCSD(T) in a triple-zeta basis, and MP2 in a quadruple-zeta one, in the DFT code, 2 runs (14 to 18 atoms): 330 to 804 s each on 16 vCPUs (AMD EPYC).", "CCSD(T) in a triple-zeta basis, and MP2 in a quadruple-zeta one, in the DFT code (4 atoms): 16 s on 4 vCPUs (AMD EPYC).", "PBE0-D3(BJ) single points of the two unrelaxed fragments, in the DFT code (14 atoms): 13 s on 4 vCPUs (AMD EPYC)."]}